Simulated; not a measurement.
{"formula": "V3Ni2Rh3", "space_group": "Pmmm", "property": "magnetic moments under pressure", "method": {"name": "r²SCAN, from cells of slightly less and more volume with the shape and atoms relaxed, at 0 K", "program": "dft", "known_error": "In our tests of r²SCAN on three strongly magnetic metals, the net moment's fall with pressure was within 12% of the measured one in two of them, but three times too small in YFe₂, and in 29 crystals whose d ln m/d ln V was 1 or more, another meta-GGA found no magnetic order in half, and typically differed by a factor of two in the rest."}, "caution": "The crystal's structure or ground state is in some doubt; see the notes after the results.", "values": {"log_moment_slope_with_log_volume": 16.4, "hydrostatic_bulk_modulus_GPa": 237}, "structure": {"cell": {"a": 3.733, "b": 3.754, "c": 7.182}, "sites": [["V", "1a", 0, 0, 0], ["V", "2s", 0.5, 0, 0.2521], ["Ni", "2r", 0, 0.5, 0.2511], ["Rh", "1c", 0, 0, 0.5], ["Rh", "1f", 0.5, 0.5, 0], ["Rh", "1h", 0.5, 0.5, 0.5]], "relaxed_in": "r²SCAN", "starting_structure": "a calculated one from the Alexandria database"}, "ground_state": {"method": "r²SCAN", "program": "dft", "energy_above_hull_meV_per_atom": 49, "magnetic_order": "antiferromagnetic"}, "notes_on_the_results": {"notes": ["With 2% less and more volume (steps of 0.02 in ln V), and the shape and atoms relaxed, in the same magnetic order, the pressure changes by +5.05 and −4.44 GPa, which is a bulk modulus of 237 GPa. Each 1% of volume changes a by 0.35%, b by 0.29% and c by 0.37%.", "The integral of the spin density's size, which is 0.12 μB per atom, changes by −27.53% when squeezed and by +37.90% when stretched, so d ln m/d ln V is 16.36.", "The remaining notes are on the crystal's structure and ground state.", "DFT often gives a metal weak moments that the real one lacks, so this one's may not be real."]}, "run_times": {"this_property": ["r²SCAN relaxation in a fixed cell, 10 runs (16 atoms, 450 k-points, spin-polarised): from 43 s to 3.1 min (both of those: 3 steps) on 16 vCPUs, summing to 21 min."]}}